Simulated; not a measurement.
{"property": "core-level binding energies and their shifts (XPS)", "surface": "bare W(110)", "species": "NMe3 (trimethylamine), adsorbed whole. Its N is bonded to 1 W of the surface.", "structure_from": "r²SCAN+rVV10 in our DFT code relaxed it, after a search with a learned potential. It's the lowest structure found in which the adsorbate stays whole, and its reactions, which may lead lower, weren't searched for. In that functional it lies at -1.42 eV from the clean slab and the free adsorbate.", "series": ["Core levels after adsorption of ammonia and the methylamines on bare W(110), changing the number of methyl groups", "Core levels after adsorption of NMe3 on the close-packed faces of bare metals, changing the metal", "Core levels after adsorption of NMe3 on the metals, nitrides and oxides that meet in selective deposition, changing the surface"], "slab": "The slab was cut from the bulk crystal, with 4 atomic layers. The lowest 2 are held at the bulk's places. Here its cell has 64 W, 3 C, N and 9 H in all, on 1.13 nm², which makes 0.88 of the added species per nm².", "definition": "A binding energy is the energy that takes one electron out of that atom's core shell, with the other electrons relaxed and the nuclei held, as in the main line of an X-ray photoelectron spectrum (XPS). It counts from the Fermi level. For a shift from a gas, the clean face's work function is added. A shift is this line less the other, so that a positive one is a higher binding energy. Its initial-state part is the change in the depth of the shell's Kohn–Sham level without a hole, and its final-state part is the rest, which is negative where the hole is better screened. Satellites, multiplets and vibrations are left out.", "method": "Plane-wave PAW DFT in VASP 6.6.1, in r²SCAN, RPBE and PBEsol, all on that one structure, with a cutoff of 450 eV, real-space projectors, Gaussian smearing of 0.15 eV, a Γ-centred 3×3 mesh, and the Coulomb kernel cut off across the vacuum. The PAW files are W_sv_GW, C, N_GW and H. Each energy is the difference of two self-consistent total energies, with and without the hole (ΔSCF). The hole is spherical and has no spin, and the rest of the core is frozen. The runs have no spin. The electron goes to the Fermi level. Our own classical correction, for a charge and its mirror image with the calculated dipole, takes out the repulsion of the hole's periodic images. Charges are Bader's, from critic2, and count the hole's own. They're only a rough guide to a shift, since a hole makes its atom's basin swell, and the border between two atoms of one element moves easily. So a species' gain of Bader electrons overstates what the hole draws from the slab, most of all where its atom is bonded to the surface. A bond here is a distance within about 0.4 Å of the sum of two covalent radii.", "scale": "The calculation gives only differences, so each functional is made to match one measured line of each element, which no shift depends on: N 1s at 405.52 eV in NH3 gas (as given by Jana and Herbert, 2023); C 1s at 290.84 eV in CH4 gas (as given by Wang and Chong, 2025); W 4f7/2 at 31.4 eV from the Fermi level in tungsten (as given by the X-Ray Data Booklet).", "known_errors": "Our lab check was on faces of metals, clean and with atoms or small molecules. r²SCAN missed 19 measured shifts of the substrate's own top atoms by 0.07 eV on average, or 20% of their mean size (RPBE by 0.06 eV and PBEsol by 0.06 eV), and by 0.1 at most, and had the right sign in 15 of the 15 of 0.2 eV or more. It missed 34 binding energies by 0.20 eV on average, or 0.05% (RPBE by 0.26 eV and PBEsol by 0.27 eV), and by 0.7 at most. In a change of those from one species or surface to another it missed by 0.29 eV, or 23% of the changes' mean size. That met our own marks. It had no case like this one, with such a species on this sort of substrate, so these values' errors may be larger. On the molecules by which we chose the PAW files, r²SCAN's shifts differed on average from those of all-electron PySCF, whose whole core relaxes, by 0.04 eV for N (1%; 8 molecules; 0.02 eV in the final-state part alone), 0.05 eV for C (1%; 10 molecules; 0.03 eV in the final-state part alone) and 0.07 eV for W (1%; 4 molecules; 0.03 eV in the final-state part alone). In tests on Al, Cu or Ru, a line moved by 0.02 eV on average and 0.07 at most with the holes twice as far apart, at the same coverage (6 holes, in PBEsol); by 0.01 eV on average and 0.02 at most with a finer k-mesh (6 holes, in PBEsol); by 0.04 eV on average and 0.14 at most with a cutoff of 600 eV and exact projectors (6 holes, in r²SCAN). At the top of a tall species the holes' distance moved one by 0.11 eV. No thicker slab of a metal was tested. No shift of a surface species from a free molecule was checked against measurements, and such a one also has the error of the face's vacuum level. The lines are for this coverage, and include the field of the species in the other cells. In three PBEsol tests outside metals, a quarter of the coverage moved a line by 0.14 to 0.37 eV, or 14 to 27% of the species' change to the vacuum level. A line also depends on its structure: bonds 0.02 Å shorter moved one molecule's Hf 4f by 0.22 eV.", "substrate": {"about": "Its own lines are of a hole in a supercell of 64 atoms of the bulk crystal, at the slab's calculated lattice. The scales' crystals have lattices of their own, so even a pure metal's line can differ a little from the one that sets its scale.", "binding_energy_eV": {"W 4f7/2": {"r²SCAN": 31.39, "RPBE": 31.39, "PBEsol": 31.39}}, "clean_face's_work_function_eV": {"r²SCAN": 4.92, "RPBE": 4.68, "PBEsol": 4.92}, "work_function_with_the_species_in_r²SCAN_eV": 3.83}, "lines": [{"line": "N 1s", "atom": "N1", "which_is": "N in NMe3, bonded to 3 C, and to W of the surface", "atoms_like_it_with_itself": 1, "bond_lengths_ang": {"C": [1.48, 1.48, 1.48], "surface W": [2.39]}, "height_over_the_clean_face's_outermost_heavy_atom_ang": 2.5, "binding_energy_eV": {"r²SCAN": 400.32, "RPBE": 400.36, "PBEsol": 400.44}, "shifts": [{"from": "free NMe3's N bonded to 3 C", "eV": {"r²SCAN": 0.48, "RPBE": 0.31, "PBEsol": 0.44}, "initial-state_part_in_r²SCAN_eV": 3.14, "final-state_part_in_r²SCAN_eV": -2.66}], "in_r²SCAN": {"bader_charge_without_and_with_the_hole_e": [-1.15, -1.14], "species'_gain_of_bader_electrons_with_the_hole": 0.35, "correction_for_the_hole's_images_already_included_eV": -0.04}}, {"line": "C 1s", "atom": "C2", "which_is": "C in NMe3, bonded to 3 H and N", "atoms_like_it_with_itself": 3, "bond_lengths_ang": {"H": [1.09, 1.1, 1.1], "N": [1.48]}, "height_over_the_clean_face's_outermost_heavy_atom_ang": 3.0, "binding_energy_eV": {"r²SCAN": 285.68, "RPBE": 285.67, "PBEsol": 285.6}, "shifts": [{"from": "free NMe3's C bonded to 3 H and N", "eV": {"r²SCAN": -0.67, "RPBE": -0.87, "PBEsol": -0.76}, "initial-state_part_in_r²SCAN_eV": 1.83, "final-state_part_in_r²SCAN_eV": -2.5}], "in_r²SCAN": {"bader_charge_without_and_with_the_hole_e": [0.29, -0.81], "species'_gain_of_bader_electrons_with_the_hole": 0.37, "correction_for_the_hole's_images_already_included_eV": -0.05}}, {"line": "W 4f7/2", "atom": "W3", "which_is": "surface W bonded to 10 W, and to N of the species", "atoms_like_it_with_itself": 1, "bond_lengths_ang": {"W": "2.75 to 3.19", "species N": [2.39]}, "height_over_the_clean_face's_outermost_heavy_atom_ang": 0.1, "binding_energy_eV": {"r²SCAN": 31.31, "RPBE": 31.31, "PBEsol": 31.33}, "shifts": [{"from": "the substrate's own line", "eV": {"r²SCAN": -0.08, "RPBE": -0.08, "PBEsol": -0.07}, "initial-state_part_in_r²SCAN_eV": 0.11, "final-state_part_in_r²SCAN_eV": -0.19}], "in_r²SCAN": {"bader_charge_without_and_with_the_hole_e": [0.21, -0.36], "correction_for_the_hole's_images_already_included_eV": 0.0}}], "agreement_of_the_functionals": {"shifts_whose_sign_they_agree_on": 2, "shifts_whose_sign_they_disagree_on": 0, "other_shifts_within_0.1_eV_of_zero_in_one_or_more": 1, "their_mean_span": "0.13 eV, or 31% of the shifts' mean size"}, "clean_face's_top_atoms'_binding_energies_in_r²SCAN_eV": ["W bonded to 10 W, 0.0 Å deep: 31.16", "W bonded to 14 W, 2.2 Å deep: 31.40"], "structure": {"about": "In Å, with z along the outward normal. The atoms with lines are numbered, and the rest of the species and the slab's nearest atoms follow.", "cell_ang": [[10.951, 0.0, 0.0], [-3.65, 10.325, 0.0], [0.0, 0.0, 21.0]], "atoms": ["N1 0.00 0.00 0.00", "C2 -0.10 -1.39 0.52", "W3 -0.12 0.08 -2.39", "C -1.10 0.77 0.62", "C 1.27 0.56 0.52", "H -1.04 1.82 0.30", "H -2.06 0.36 0.30", "H -1.02 0.72 1.71", "H 2.12 0.00 0.11", "H 1.29 0.48 1.61", "H 1.36 1.61 0.23", "H -1.05 -1.82 0.22", "H -0.01 -1.38 1.61", "H 0.72 -1.99 0.11", "W 0.80 -2.52 -2.55", "W 2.64 0.09 -2.55", "W -1.02 2.67 -2.55", "W -2.86 0.07 -2.55", "W -1.03 -1.21 -4.70", "W 0.80 1.37 -4.70", "W 1.72 2.68 -2.55", "W -1.95 -2.51 -2.55", "W -1.93 1.36 -4.69", "W 1.70 -1.20 -4.69"]}, "run_times": ["the ground state of a slab in VASP, in PBEsol and then RPBE and then r²SCAN (77 atoms): 3,960 s on 16 vCPUs (AMD EPYC).", "a core hole of a slab in VASP, in PBEsol and then RPBE and then r²SCAN, 3 runs (77 atoms): 3,473 to 4,706 s each on 16 vCPUs (AMD EPYC, Intel Xeon)."]}